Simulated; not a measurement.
{"title": "On fluorinated β-Ga₂O₃(010), with 11.6 F per nm², one Ga atom takes 1 PEt₃", "sort": "ligand addition", "process": "A model of a step in thermal atomic layer etching. Materials and reagents are varied systematically, so this pair needn't be a known or workable etch.", "surface": "fluorinated β-Ga₂O₃(010), with 11.6 F per nm². The reacting atom is one of the top Ga atoms, chosen for its bonds to F. It starts with 3 F and 2 O as neighbours, of which no F is terminal.", "notation": "Each energy is that of its equation's right side less the left, so it's negative where energy is released. What isn't in square brackets is a gas. PEt₃ is triethylphosphine.", "series": [{"series": "On fluorides and fluorinated surfaces, a metal atom takes 1 PEt₃", "what_changes": "the surface", "here": "fluorinated β-Ga₂O₃(010), with 11.6 F per nm²"}, {"series": "On fluorinated β-Ga₂O₃(010), with 11.6 F per nm², one Ga atom takes 1 of a neutral base", "what_changes": "the ligand", "here": "PEt₃"}, {"series": "On fluorinated β-Ga₂O₃(010), with 11.6 F per nm², one Ga atom takes one PEt₃ after another", "what_changes": "their number", "here": 1}], "method": {"slab": "The slab was cut from the bulk crystal, with 6 planes, of which the lowest 2 are held. Some of the top layer's O were each exchanged for two F, at places that were sought with the learned potential PET-MAD and ranked in r²SCAN+rVV10. Its back has the same ending, which is held too. For this record DFT relaxed all but the 48 held atoms of the slab's 136 (Ga₄₈O₅₆F₃₂), in a periodic cell of 11.59 by 12.21 Å at 104° (1.37 nm²) that is 30 Å high.", "dft": "Plane-wave PAW DFT in our DFT code, with a cutoff of 570 eV (around which the plane waves fade out), the Γ point alone, Gaussian smearing of 0.02 eV and a dipole correction. Each gas is one molecule in a box, at the same cutoff. Structures were converged on r²SCAN+rVV10's own forces, to 0.03 eV/Å unless a doubt says otherwise, by our optimiser, in which a learned potential only chooses the next point. Each energy is then a single point with a search for lower electronic states, magnetic ones included. The values in HSE06-D3(BJ), rev-vdW-DF2, RPBE and ωB97M-V are such single points on r²SCAN+rVV10's structures, and not those methods' own minima or saddles. RPBE has no dispersion term, so can put a state that dispersion binds, as it does a large adsorbed molecule, far too high.", "search": "Each changed surface was searched with the potential PET-MAD-S 1.6, learned from r²SCAN without spin, with D3(BJ) added, in 144 to 624 relaxations from random starts, short hot dynamics, ligands placed anew and hops of anions. Only forms in which every ligand is whole and bonded to the reacting atom, and no other metal atom has moved by over 1.6 Å, were counted. Those counts include a deeper search, from new starts and with more moves of anions, for the surface without its Ga atom and 3 F. The vacancy was also searched without the limit on moves. Molecules' shapes and spins were searched with the learned potential OrbMol-v2. DFT relaxed the lowest one or few of each, and its own lowest is given. A lower form may exist."}, "known_errors": ["This sort of step hasn't been checked against measurements on surfaces.", "A search with twice the effort and another seed led DFT to a form of one of the changed surfaces over 0.1 eV lower in 11 of 46 repeated cases (by up to 1.33 eV). Those repeats were made without any deeper search. On halides, slabs with 1.5 to 2.1 times the atoms changed 12 cases' energies by 0.076 eV on average (2.1% of their mean size), and by at most 0.22. VASP, on the same structures and where it found the same total moments, changed 26 cases' energies by 0.035 eV on average (1.3% of their mean size), and by at most 0.18. A finer k-mesh changed 24 cases' energies by 0.007 eV on average (0.2% of their mean size), and by at most 0.08.", "With two or more ligands on the atom, one search alone can miss a far lower form. ", "Molecules and crystals passed our check of the changes between like cases, against measured or tabulated enthalpies, which include the vibrations that these energies lack. r²SCAN+rVV10's mean errors, with their shares of the enthalpies' mean size, were 0.17 eV (5%) for 19 sublimations of halides, 0.10 eV (9%) for 13 gaseous dimers and adducts, 0.31 eV (33%) for 9 gas reactions that each exchange two to four F for Cl (half of it from InF₃ alone) and 0.33 eV (35%) for 4 reactions that form gaseous acetylacetonates. In the first two groups its values mostly lie above the enthalpies. On r²SCAN+rVV10's structures the four shares were 4, 8, 50 and 52% in HSE06-D3(BJ); 11, 10, 39 and 46% in rev-vdW-DF2; 43, 42, 41 and 53% in RPBE; 4, 5, 35 and 24% in ωB97M-V.", "Energies are electronic ones, extrapolated to no smearing, with no zero-point, thermal or entropy terms and no spin–orbit coupling. They hold for this slab and coverage, and the slab's size wasn't varied for this case.", "These are differences between minima. No barrier was calculated, nor any decomposition of the ligands, and each gas is the one written molecule, though some would condense or form larger ones."], "values": [{"quantity": "energy to take up the last ligand", "definition": "[the starting surface] + PEt₃ → [the surface with 1 PEt₃ on its Ga atom]", "eV": {"r²SCAN+rVV10": -2.67, "HSE06-D3(BJ)": -2.68, "rev-vdW-DF2": -2.37, "RPBE": -1.06, "ωB97M-V": -2.57}, "agreement": "The 4 methods with dispersion agree on the sign, and span 0.31 eV, or 12% of r²SCAN+rVV10's value. RPBE, without dispersion, has the same sign as r²SCAN+rVV10."}, {"quantity": "energy for the atom to leave with its ligands", "definition": "[the surface with 1 PEt₃ on its Ga atom] → [the surface without its Ga atom and 3 F] + GaF₃(PEt₃)", "eV": {"r²SCAN+rVV10": 5.64, "HSE06-D3(BJ)": 5.1, "rev-vdW-DF2": 4.57, "RPBE": 1.81, "ωB97M-V": 5.62}, "agreement": "The 4 methods with dispersion agree on the sign, and span 1.07 eV, or 19% of r²SCAN+rVV10's value. RPBE, without dispersion, has the same sign as r²SCAN+rVV10."}, {"quantity": "energy for the atom to leave as its plain halide", "definition": "[the starting surface] → [the surface without its Ga atom and 3 F] + GaF₃", "eV": {"r²SCAN+rVV10": 4.97, "HSE06-D3(BJ)": 4.35, "rev-vdW-DF2": 3.98, "RPBE": 2.21, "ωB97M-V": 4.9}, "agreement": "The 4 methods with dispersion agree on the sign, and span 0.99 eV, or 20% of r²SCAN+rVV10's value. RPBE, without dispersion, has the same sign as r²SCAN+rVV10."}, {"quantity": "energy of the whole removal from this site", "definition": "[the starting surface] + PEt₃ → [the surface without its Ga atom and 3 F] + GaF₃(PEt₃)", "eV": {"r²SCAN+rVV10": 2.97, "HSE06-D3(BJ)": 2.42, "rev-vdW-DF2": 2.2, "RPBE": 0.76, "ωB97M-V": 3.06}, "agreement": "The 4 methods with dispersion agree on the sign, and span 0.86 eV, or 29% of r²SCAN+rVV10's value. RPBE, without dispersion, has the same sign as r²SCAN+rVV10."}, {"quantity": "energy of the vacancy's healing", "definition": "[the surface without its Ga atom and 3 F] → [the surface without its Ga atom and 3 F, with its other metal atoms free to change sites]", "eV": {"r²SCAN+rVV10": -1.22, "HSE06-D3(BJ)": -1.05, "rev-vdW-DF2": -0.94, "RPBE": -0.64, "ωB97M-V": -1.12}, "agreement": "The 4 methods with dispersion agree on the sign, and span 0.28 eV, or 23% of r²SCAN+rVV10's value. RPBE, without dispersion, has the same sign as r²SCAN+rVV10."}], "notes": ["The energies of leaving and removal are to the vacancy at the atom's own site. Adding the energy of healing gives them once its neighbours have moved."], "states": {"about": "All of these are r²SCAN+rVV10's, unless a key names another method. An atom's number is its place in the cell, and a bonded neighbour is any atom within about 1.3 times the sum of the covalent radii. A slab's gap and edges are those of the whole thin slab at its k-points, surface states and underside included, so they aren't the material's own. Where a molecule has no bound empty level, its LUMO is a state of its box. The dipole is the whole cell's, and is positive where its positive end is on top. Numbers differ from state to state. Positions are those of the reacting atom, its ligands and their bonded neighbours, or of the atoms around a vacancy, with the vacuum along +z.", "each": [{"state": "the starting surface", "formula": "Ga₄₈O₅₆F₃₂", "bonded_neighbours_Å": {"Ga125": "O102 1.85, O116 1.87, F109 1.93, F131 1.94, F129 1.98"}, "bonds_that_tie_it_to_the_surface_Å": {"Ga125": [1.85, 1.87, 1.93, 1.94, 1.98]}, "bader_charges_e": {"Ga125": 2.11}, "gap_eV": {"r²SCAN+rVV10": 3.34, "HSE06-D3(BJ)": 4.58}, "band_edges_from_the_vacuum_eV": {"r²SCAN+rVV10": {"highest_filled": -8.92, "lowest_empty": -5.59}, "HSE06-D3(BJ)": {"highest_filled": -9.83, "lowest_empty": -5.24}}, "dipole_e_Å": 0.0, "positions_Å": "O102 4.33 -0.01 13.62; F109 5.69 2.14 14.81; O116 2.88 2.11 14.84; Ga125 4.26 0.91 15.23; F129 5.79 0.00 16.08; F131 2.89 0.00 16.27"}, {"state": "the surface with 1 PEt₃ on its Ga atom", "formula": "Ga₄₈PC₆H₁₅O₅₆F₃₂", "other_starts_relaxed_by_dft_lie_higher_by_eV": [0.06, 0.07, 0.08], "bonded_neighbours_Å": {"Ga125": "O116 1.86, O102 1.92, F109 2.01, F131 2.09, P137 2.37"}, "bonds_that_tie_it_to_the_surface_Å": {"Ga125": [1.86, 1.92, 2.01, 2.09]}, "ligands'_bonds_to_metal_atoms_Å": ["PEt₃: P137–Ga125 2.37"], "rise_from_its_starting_place_Å": 0.21, "bader_charges_e": {"Ga125": 1.79, "P137": 1.68, "sum over the ligands": 0.55}, "gap_eV": {"r²SCAN+rVV10": 3.32, "HSE06-D3(BJ)": 4.24}, "band_edges_from_the_vacuum_eV": {"r²SCAN+rVV10": {"highest_filled": -7.45, "lowest_empty": -4.13}, "HSE06-D3(BJ)": {"highest_filled": -8.05, "lowest_empty": -3.82}}, "dipole_e_Å": 1.03, "positions_Å": "O102 4.31 0.08 13.81; F109 5.77 2.09 14.83; O116 2.74 2.18 14.87; Ga125 4.13 1.09 15.44; F131 2.61 -0.03 16.33; P137 4.66 1.36 17.73; C138 4.53 -0.29 18.53; C139 5.51 -0.51 19.68; C140 6.29 2.09 18.08; C141 6.49 3.54 17.63; C142 3.46 2.39 18.66; C143 1.99 2.13 18.37; H144 3.49 -0.36 18.88; H145 4.66 -1.05 17.77; H146 5.40 0.22 20.48; H147 5.33 -1.50 20.11; H148 6.54 -0.49 19.33; H149 6.43 2.01 19.16; H150 7.03 1.44 17.61; H151 7.52 3.84 17.85; H152 5.82 4.23 18.13; H153 6.32 3.65 16.56; H154 3.69 2.18 19.71; H155 3.71 3.43 18.45; H156 1.38 2.78 18.99; H157 1.75 2.34 17.32; H158 1.70 1.09 18.56"}, {"state": "PEt₃", "formula": "PC₆H₁₅", "other_starts_relaxed_by_dft_lie_higher_by_eV": [0.1], "bader_charges_e": {"P1": 1.51}}, {"state": "the surface without its Ga atom and 3 F", "formula": "Ga₄₇O₅₆F₂₉", "other_starts_relaxed_by_dft_lie_higher_by_eV": [0.31], "bonded_neighbours_Å": {"Ga125": "F129 1.74, O103 1.90, O102 1.94, O115 1.96, O113 2.07", "O115": "Ga117 1.78, Ga99 1.89, Ga125 1.96", "O102": "Ga81 1.84, Ga98 1.87, Ga125 1.94", "Ga117": "F131 1.72, F110 1.94, O115 1.78, O90 1.88", "F129": "Ga125 1.74", "F127": "Ga124 1.72", "Ga97": "O112 1.91, O101 1.92, O85 1.93, O105 2.07, O73 2.13, F110 1.94", "Ga124": "F127 1.72, F109 1.87, O114 1.83, O101 1.87"}, "gap_eV": {"r²SCAN+rVV10": 3.19, "HSE06-D3(BJ)": 4.46}, "dipole_e_Å": -0.48, "positions_Å": "Ga97 4.27 13.74 13.60; O102 1.35 11.76 13.66; O115 -0.17 13.72 14.86; Ga117 1.11 14.94 15.05; Ga124 4.48 10.82 15.21; Ga125 -0.06 11.77 14.98; F127 4.19 11.77 16.62; F129 -0.16 11.69 16.72"}, {"state": "GaF₃(PEt₃)", "formula": "GaPC₆H₁₅F₃", "other_starts_relaxed_by_dft_lie_higher_by_eV": [0.09], "bonded_neighbours_Å": {"Ga1": "F3 1.76, F4 1.76, F2 1.77, P5 2.37"}, "bader_charges_e": {"Ga1": 1.89, "F2": -0.75, "F3": -0.75, "F4": -0.75, "P5": 1.69}, "homo_lumo_gap_eV": {"r²SCAN+rVV10": 6.62, "HSE06-D3(BJ)": 7.09}, "positions_Å": "Ga1 7.64 11.21 10.15; F2 8.86 11.32 11.42; F3 6.06 10.68 10.74; F4 7.58 12.63 9.10; P5 8.38 9.42 8.80; C6 9.70 8.50 9.65; C7 9.23 7.93 10.99; C8 7.03 8.25 8.46; C9 7.42 6.97 7.73; C10 9.05 9.97 7.20; C11 10.11 11.07 7.36; H12 10.51 9.22 9.81; H13 10.08 7.72 8.98; H14 10.06 7.43 11.49; H15 8.88 8.73 11.64; H16 8.43 7.20 10.86; H17 6.56 8.04 9.42; H18 6.28 8.82 7.89; H19 7.88 7.18 6.76; H20 6.54 6.35 7.56; H21 8.13 6.38 8.32; H22 9.45 9.11 6.66; H23 8.20 10.35 6.62; H24 9.69 11.93 7.88; H25 10.97 10.71 7.92; H26 10.46 11.40 6.38"}, {"state": "GaF₃", "formula": "GaF₃", "bonded_neighbours_Å": {"Ga1": "F4 1.72, F2 1.72, F3 1.72"}, "bader_charges_e": {"Ga1": 2.07, "F4": -0.69}}, {"state": "the surface without its Ga atom and 3 F, with its other metal atoms free to change sites", "formula": "Ga₄₇O₅₆F₂₉", "other_starts_relaxed_by_dft_lie_higher_by_eV": [0.27, 0.5], "bonded_neighbours_Å": {"Ga124": "O112 1.88, O114 1.89, O102 1.91, O103 1.95, F127 1.94", "O114": "Ga116 1.81, Ga124 1.89, Ga99 1.94", "O102": "Ga81 1.82, Ga98 1.89, Ga124 1.91", "Ga116": "F130 1.72, F126 1.92, O114 1.81, O90 1.85", "F127": "Ga125 1.87, Ga124 1.94", "Ga97": "O85 1.89, O111 1.89, O101 1.93, O105 2.02, O73 2.20, F126 1.94", "Ga98": "O86 1.87, O112 1.88, O102 1.89, O107 1.96, O74 1.98", "Ga125": "F128 1.86, F127 1.87, F110 1.90, F109 1.90, O103 2.02, O104 2.03"}, "gap_eV": {"r²SCAN+rVV10": 3.37, "HSE06-D3(BJ)": 4.61}, "dipole_e_Å": -0.31}]}, "run_times": ["r²SCAN+rVV10 relaxation in our DFT code, with the learned potential PET-MAD choosing the steps, 11 runs (132 to 158 atoms): 33 to 285 s each on 16 vCPUs (AMD EPYC, Intel Xeon).", "r²SCAN+rVV10 single point in our DFT code, with a search for lower electronic states, 11 runs (132 to 158 atoms): 56 to 237 s each on 16 vCPUs (AMD EPYC, Intel Xeon).", "search for low forms with the learned potential PET-MAD and D3(BJ), 3 runs (132 to 158 atoms): 2,255 to 3,575 s each on 16 vCPUs (AMD EPYC, Intel Xeon).", "search for low forms with the learned potential PET-MAD and D3(BJ), 3 runs (132 to 136 atoms): 1,759 to 1,982 s each on 32 vCPUs (AMD EPYC, Intel Xeon).", "rev-vdW-DF2 single point in our DFT code, with a search for lower electronic states, 4 runs (132 to 158 atoms): 44 to 76 s each on 16 vCPUs (AMD EPYC).", "RPBE single point in our DFT code, with a search for lower electronic states, 4 runs (132 to 158 atoms): 32 to 69 s each on 16 vCPUs (AMD EPYC).", "HSE06-D3(BJ) single point in our DFT code, with a search for lower electronic states, 3 runs (132 to 136 atoms): 14 to 20 s each on one H200.", "ωB97M-V single point in our DFT code, with a search for lower electronic states, 3 runs (132 to 136 atoms): 28 to 46 s each on one H200.", "HSE06-D3(BJ) single point in our DFT code, with a search for lower electronic states (158 atoms): 1,014 s on 16 vCPUs (Intel Xeon).", "ωB97M-V single point in our DFT code, with a search for lower electronic states (158 atoms): 1,586 s on 16 vCPUs (AMD EPYC).", "search for a molecule's low forms with the learned potential OrbMol-v2, 3 runs (4 to 26 atoms): 16 to 106 s each on 8 vCPUs (AMD EPYC, Intel Xeon).", "r²SCAN+rVV10 relaxation of a molecule in our DFT code, with the learned potential OrbMol-v2 choosing the steps, 5 runs (4 to 26 atoms): 16 to 60 s each on 16 vCPUs (AMD EPYC).", "r²SCAN+rVV10 single point of a molecule in our DFT code, with a search for lower electronic states, 3 runs (4 to 22 atoms): 29 to 63 s each on 8 vCPUs (AMD EPYC).", "rev-vdW-DF2 single point of a molecule in our DFT code, with a search for lower electronic states, 2 runs (4 to 22 atoms): 20 to 40 s each on 8 vCPUs (AMD EPYC).", "RPBE single point of a molecule in our DFT code, with a search for lower electronic states, 2 runs (4 to 22 atoms): 10 to 18 s each on 8 vCPUs (AMD EPYC).", "HSE06-D3(BJ) single point of a molecule in our DFT code, with a search for lower electronic states (22 atoms): 15 s on one H200.", "ωB97M-V single point of a molecule in our DFT code, with a search for lower electronic states (22 atoms): 21 s on one H200.", "r²SCAN+rVV10 single point of a molecule in our DFT code, with a search for lower electronic states, 2 runs (26 atoms): 49 to 67 s each on 16 vCPUs (AMD EPYC, Intel Xeon).", "rev-vdW-DF2 single point of a molecule in our DFT code, with a search for lower electronic states (26 atoms): 29 s on 16 vCPUs (AMD EPYC).", "RPBE single point of a molecule in our DFT code, with a search for lower electronic states (26 atoms): 68 s on 16 vCPUs (Intel Xeon).", "HSE06-D3(BJ) single point of a molecule in our DFT code, with a search for lower electronic states (26 atoms): 169 s on 16 vCPUs (Intel Xeon).", "ωB97M-V single point of a molecule in our DFT code, with a search for lower electronic states (26 atoms): 171 s on 16 vCPUs (AMD EPYC).", "HSE06-D3(BJ) single point of a molecule in our DFT code, with a search for lower electronic states (4 atoms): 23 s on 8 vCPUs (AMD EPYC).", "ωB97M-V single point of a molecule in our DFT code, with a search for lower electronic states (4 atoms): 61 s on 8 vCPUs (AMD EPYC)."]}